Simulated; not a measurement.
{"formula": "InVBr4", "space_group": "C2/m", "property": "magnetic ground state among collinear orders", "method": {"name": "r²SCAN+U+rVV10 (U = 1 eV on V)", "program": "dft", "known_error": "On oxides and halides with a U in our tests, it told rightly whether a magnet has a net moment or is an antiferromagnet in 158 of 184, missed measured ordered moments by 0.3 μB on average, and gave an order to 10 of 11 that really have none. Its competing phases and elements may have used any of our builds. Put on one zero, their energies agreed within 0.13 meV per atom in nine of ten, but about one magnetic run in fifty ended in another state."}, "notes": ["The moments are spins alone, and a site's is that within a sphere whose radius is about 0.4 of its atom's shortest bond.", "A label such as Br1 counts that element's sites, in the structure's order.", "The polarisation is averaged over about 0.1 eV.", "Moments that are too large can reverse the polarisation's sign, as they do in iron."], "caution": "Some of these results are doubtful; see the notes after them.", "structure": {"cell": {"a": 12.453, "b": 3.917, "c": 7.201, "beta": 102.18}, "sites": [["In", "2a", 0, 0, 0], ["V", "2d", 0, 0.5, 0.5], ["Br", "4i", 0.1185, 0, 0.3952], ["Br", "4i", 0.3714, 0, 0.1622]], "relaxed_in": "r²SCAN+U+rVV10 (U = 1 eV on V)", "starting_structure": "a calculated one from the Alexandria database"}, "values": {"magnetic_order": "ferromagnetic", "kind_of_order_is_decided_in_this_method": false, "net_moment_μB_per_formula_unit": 2.01, "magnetisation_T": 0.14, "site_moments_μB": {"In": -0.28, "V": 2.49, "Br1": -0.08, "Br2": -0.12}, "list_of_orders": [{"order": "parallel spins", "energy_meV_per_magnetic_atom": 0}, {"order": "spins opposed in none of the V–V pairs at 3.92 Å, half at 6.53 Å and none at 7.20 Å", "energy_meV_per_magnetic_atom": 0.2}, {"order": "spins opposed in none of the V–V pairs at 3.92 Å, all at 6.53 Å and none at 7.20 Å", "energy_meV_per_magnetic_atom": 0.6}, {"order": "spins opposed in all of the V–V pairs at 3.92 Å, half at 6.53 Å and none at 7.20 Å", "energy_meV_per_magnetic_atom": 108}]}, "ground_state": {"method": "r²SCAN+U+rVV10", "program": "dft", "energy_above_hull_meV_per_atom": 91}, "notes_on_the_results": {"notes": ["By their coarse meshes of k-points, the list's energies can be several meV off.", "The magnetic order is undecided, since the lowest states are too close to rank with confidence. One of them has opposed spins and no net moment, and the values are for another.", "This is the lowest state found from 12 collinear starts. The list's distances and energies, per V, are from rougher runs with fewer k-points, on the structure relaxed from parallel spins. With the full k-points, and relaxed only where that promised a gain, the best other state of short period (spins opposed in none of the pairs at 3.92 Å, all at 6.53 Å and none at 7.20 Å) lies 0.6 meV per V higher. An order that turns over less often, as with two layers up and two down, or unevenly, as with one spin in four, lies closer to parallel spins, at +0.3 meV per V with the full k-points, but isn't counted as the best other state. The list leaves out further states, from +121 up.", "The electrons with a U may settle in several states, and this is the lowest that a search found in this cell.", "The majority spin has a gap of 1.13 eV, with the Fermi level within 0.05 eV of its upper edge.", "The crystal comes out as a metal with its U, which suits insulators: a U favours moments, and an order of charges or orbitals that would open a gap can be missed."]}}